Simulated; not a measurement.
{"formula": "Sb5O7I", "space_group": "P2_1/c", "property": "Mössbauer parameters", "of": {"nucleus": "121Sb"}, "method": {"name": "r²SCAN+rVV10", "program": "dft", "known_error": "In our tests its isomer shifts missed 16 measured ones by 0.5 mm/s on average, and its quadrupole couplings missed 83 measured ones of various elements, three of them Sb's, by 10% in the median."}, "notes": ["The parameters are for atoms at rest. Velocities are for the γ ray of 37.13 keV. The coupling is eQVzz, for the ground level's tabulated quadrupole moment Q of −543 mb (Stone, IAEA, INDC(NDS)-0833, 2021). A site's number counts its element's sites in the structure's order.", "The isomer shift is against InSb, from the density at the nucleus by a straight line that is fitted to the measured shifts of 16 sites. In our tests that line put InSb itself at +0.47 mm/s, and not at zero. How well it ranks similar crystals hasn't been tested.", "Spin–orbit coupling is left out, which can move the gradients at and beside Sb and I. In our tests it moved some heavy elements' by next to nothing, and Bi's in Bi₂Se₃ by over half.", "The remaining notes are on the crystal's structure and ground state.", "The gap in r²SCAN+rVV10 is typically 20 to 30% too narrow, by our tests.", "With spin–orbit coupling a gap in r²SCAN+rVV10 is usually too narrow, so it needn't be nearer the real one than the gap without."], "caution": "The crystal's structure or ground state is in some doubt; see the notes after the results.", "values": {"sites": {"Sb1": {"isomer_shift_mm_per_s": -4.04, "quadrupole_coupling_mm_per_s": 18.07, "Vzz_1e21_V_per_m2": -41.2, "asymmetry": 0.52, "Vzz_axis": "at 43° to its shortest bond (to O)"}, "Sb2": {"isomer_shift_mm_per_s": -3.44, "quadrupole_coupling_mm_per_s": 17.63, "Vzz_1e21_V_per_m2": -40.2, "asymmetry": 0.4, "Vzz_axis": "at 45° to its shortest bond (to O)"}, "Sb3": {"isomer_shift_mm_per_s": -3.99, "quadrupole_coupling_mm_per_s": 17.68, "Vzz_1e21_V_per_m2": -40.3, "asymmetry": 0.21, "Vzz_axis": "at 53° to its shortest bond (to O)"}, "Sb4": {"isomer_shift_mm_per_s": -3.85, "quadrupole_coupling_mm_per_s": 17.83, "Vzz_1e21_V_per_m2": -40.7, "asymmetry": 0.2, "Vzz_axis": "at 56° to its shortest bond (to O)"}, "Sb5": {"isomer_shift_mm_per_s": -4.05, "quadrupole_coupling_mm_per_s": 17.15, "Vzz_1e21_V_per_m2": -39.1, "asymmetry": 0.62, "Vzz_axis": "at 50° to its shortest bond (to O)"}}, "mean_isomer_shift_mm_per_s": -3.87}, "structure": {"cell": {"a": 6.77, "b": 12.652, "c": 13.475, "beta": 121.19}, "sites": [["Sb", "4e", 0.0424, 0.2363, 0.0963], ["Sb", "4e", 0.3268, 0.241, 0.4332], ["Sb", "4e", 0.3263, 0.5506, 0.0814], ["Sb", "4e", 0.3308, 0.548, 0.5721], ["Sb", "4e", 0.3441, 0.7438, 0.2581], ["O", "4e", 0.0189, 0.6116, 0.5025], ["O", "4e", 0.102, 0.6709, 0.0418], ["O", "4e", 0.3383, 0.2479, 0.5869], ["O", "4e", 0.3964, 0.6681, 0.4948], ["O", "4e", 0.4578, 0.633, 0.7147], ["O", "4e", 0.4754, 0.6164, 0.004], ["O", "4e", 0.4804, 0.1383, 0.2766], ["I", "4e", 0.0318, 0.0051, 0.7446]], "relaxed_in": "r²SCAN+rVV10", "starting_structure": "a measured one from the Crystallography Open Database"}, "ground_state": {"method": "r²SCAN+rVV10", "program": "dft", "energy_above_hull_meV_per_atom": 4, "magnetic_order": "none"}, "notes_on_the_results": {"notes": ["By Löwdin's projections, Sb1's valence shell holds 1.71 s and 1.90 p electrons, of which the p orbital along the axis of Vzz holds 0.85 electrons, and the two across it 0.52 each on average; Sb3's valence shell holds 1.72 s and 1.89 p electrons, of which the p orbital along the axis of Vzz holds 0.86 electrons, and the two across it 0.52 each on average; Sb4's valence shell holds 1.71 s and 1.90 p electrons, of which the p orbital along the axis of Vzz holds 0.86 electrons, and the two across it 0.52 each on average. These counts move charge from anions to cations, so they compare only between sites with like neighbours, and to about 0.03 electron. In our tests such counts followed large changes of a gradient, but not always those of about 10%. In a few test crystals an s electron was worth about −19 mm/s of shift, and a p electron +1.", "The remaining notes are on the crystal's structure and ground state.", "The ground state's band edges weren't searched for again with spin–orbit coupling, so its gap with that may be too wide."]}, "run_times": {"this_property": ["r²SCAN+rVV10 single point with electric field gradients (52 atoms, 54 k-points): 58 s on 16 vCPUs (AMD EPYC).", "r²SCAN+rVV10 single point (52 atoms, 54 k-points): 73 s on 16 vCPUs (AMD EPYC).", "Together these used 35 vCPU-minutes."]}}